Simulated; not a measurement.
{"formula": "Ba2PdRuO6", "space_group": "I4/m", "property": "Mössbauer parameters", "of": {"nucleus": "99Ru"}, "method": {"name": "r²SCAN", "program": "dft", "known_error": "In our tests its isomer shifts missed 11 measured ones by 0.06 mm/s on average, of a range of 1.9."}, "notes": ["The parameters are for atoms at rest. Velocities are for the γ ray of 89.4 keV. The coupling is eQVzz, for the excited level's tabulated quadrupole moment Q of +231 mb (Stone, IAEA, INDC(NDS)-0833, 2021).", "The hyperfine field rests on the calculated magnetic order, leaves out its orbital and dipolar parts, which can be as large, and isn't given as a value. In our tests on two oxides, with parallel spins, it was 0.9 and 2.9 times the measured one.", "The isomer shift is against Ru metal, from the density at the nucleus by a straight line that is fitted to the measured shifts of 11 sites. Four of those are complex ions, which we calculated in salts of our own choice. We haven't compared this nucleus's calculated couplings with measured ones.", "The gradients are those of the magnetic state, whose order, uneven filling of the orbitals or slight distortion can give a site a gradient or an asymmetry that the structure's symmetry forbids.", "The gradient at Ru depends on how its open d shell is filled, which spin–orbit coupling, left out here, can change. In our tests on four salts of Fe with nearly degenerate d orbitals, the splittings were mostly 1.6 to 3 times too large.", "The remaining notes are on the crystal's structure and ground state.", "Without a U, r²SCAN can turn an insulating oxide or halide with moments into a metal.", "r²SCAN can give a metal moments that are too large, or that the real one lacks, and can choose the wrong order."], "caution": "The crystal's structure or ground state is in some doubt; see the notes after the results.", "values": {"sites": {"Ru": {"isomer_shift_mm_per_s": 0.15, "quadrupole_coupling_mm_per_s": -0.37, "Vzz_1e21_V_per_m2": -4.81, "asymmetry": 0.06, "Vzz_axis": "along c (towards a neighbouring O)", "contact_hyperfine_field_T": null}}}, "structure": {"cell": {"a": 5.444, "c": 9.431}, "sites": [["Ba", "4d", 0, 0.5, 0.25], ["Pd", "2a", 0, 0, 0], ["Ru", "2b", 0, 0, 0.5], ["O", "4e", 0, 0, 0.2963], ["O", "8h", 0.1997, 0.3091, 0]], "relaxed_in": "r²SCAN", "starting_structure": "a calculated one from the Alexandria database"}, "ground_state": {"method": "r²SCAN", "program": "dft", "energy_above_hull_meV_per_atom": 66, "magnetic_order": "antiferromagnetic"}, "notes_on_the_results": {"notes": ["At Ru the calculation gives a contact hyperfine field of size 35.0 T.", "By Löwdin's projections, Ru's d orbitals hold 5.98 electrons, and dxy + dx²−y² − (dxz + dyz)/2 − dz² is +0.03, with z along the axis of Vzz. These counts move charge from anions to cations, so they compare only between sites with like neighbours, and to about 0.03 electron. A positive imbalance makes Vzz more positive, but uneven p orbitals, which aren't counted, often outweigh it.", "The remaining notes are on the crystal's structure and ground state.", "The ground state leaves out spin–orbit coupling, which is strong on Ru, and can change or remove the moments, and with them the order and any gap."]}, "run_times": {"this_property": ["r²SCAN single point with electric field gradients, 2 runs (20 atoms, spin-polarised): 34 s (320 k-points) and 62 s (720 k-points) on 16 vCPUs (AMD EPYC).", "r²SCAN single point (20 atoms, 432 k-points, spin-polarised): 2.9 min on 16 vCPUs (Intel Xeon).", "Together these used 72 vCPU-minutes."]}}